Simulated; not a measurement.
{"formula": "NiIr2O6", "space_group": "P4_2/mnm", "property": "relaxed structure and formation energy", "method": {"name": "r²SCAN+U (U = 2.4 eV on Ni)", "program": "our DFT code", "known_error": "On oxides and halides with a U in our tests, it missed measured formation enthalpies by 0.03 eV per atom and volumes by 1% on average. Its competing phases and elements may have used any of our builds. Put on one zero, their energies agreed within 0.13 meV per atom in nine of ten, but about one magnetic run in fifty ended in another state."}, "notes": ["A learned potential took the relaxation's first steps, and DFT finished it. No distortion of lower symmetry was looked for, except any that an order of spins or orbitals brings, so the crystal may be unstable against one.", "The values with spin–orbit coupling rest on a further run, with no atom moved and the spins started along c. All the others leave it out. In our tests on six compounds, our DFT code and VASP differed by 0.01 eV per atom on average in the coupling's effect on the formation energy.", "The hull is built from a list of measured and predicted phases of these elements, in the same method. Most of those were relaxed by a learned potential and then loosely by DFT, which in a few left the potential's cell as it was.", "The energies of the metals with a U, and of O₂, F₂ and Cl₂, each have a shift that is fitted to measured formation enthalpies.", "The states at the Fermi level are averaged over about 0.1 eV.", "A label such as O1 counts that element's sites, in the structure's order.", "The formation energy is relative to Ni's fitted energy, fcc Ir and O₂'s fitted energy.", "r²SCAN+U can choose the wrong magnetic order, or give one to a crystal that really has none."], "caution": "Some of these results are doubtful; see the notes after them.", "values": {"formation_energy_eV_per_atom": -1.053, "energy_above_hull_meV_per_atom": 0, "band_gap_eV": 0.0, "states_at_fermi_level_per_eV_per_atom": 0.29, "unenhanced_sommerfeld_coefficient_mJ_per_K2_per_mol_of_atoms": 0.69, "density_g_per_cm3": 9.59, "volume_Å3_per_atom": 10.37, "magnetic_order": "ferrimagnetic", "kind_of_order_is_decided_in_this_method": true, "net_moment_μB_per_formula_unit": 1.83, "formation_energy_with_spin_orbit_eV_per_atom": -1.079, "band_gap_with_spin_orbit_eV": 0.0, "states_at_fermi_level_with_spin_orbit_per_eV_per_atom": 0.39, "dimensions_of_bonding": 3, "is_polar": false, "nearest_neighbours_Å": {"Ir–O": 1.92, "Ni–O": 1.97}, "neighbours": {"Ni": "6 O (2 at 1.97 and 4 at 2.01 Å) [NiO₆ octahedron, angles 77 to 103°]", "Ir": "6 O (2 at 1.92 and 4 at 1.97 Å) [IrO₆ octahedron, angles 75 to 103°]", "O1": "2 Ir at 1.97 Å and 1 Ni at 1.97 Å", "O2": "2 Ir at 1.92 and 1.97 Å and 1 Ni at 2.01 Å"}, "shortest_distances_of_other_pairs_Å": {"Ni–Ir": 3.09, "Ir–Ir": 3.12}, "lowest_mixture_of_other_formulas": [{"formula": "NiIrO4", "space_group": "Cmmm", "share_of_atoms": 0.667, "formation_energy_eV_per_atom": -1.003, "structure_is_from": "OQMD"}, {"formula": "IrO2", "space_group": "P4_2/mnm", "share_of_atoms": 0.333, "formation_energy_eV_per_atom": -1.048, "structure_is_from": "the Materials Project"}], "energy_above_that_mixture_meV_per_atom": -35}, "structure": {"cell": {"a": 4.478, "c": 9.306}, "sites": [["Ni", "2a", 0, 0, 0], ["Ir", "4e", 0, 0, 0.3321], ["O", "4f", 0.3109, 0.3109, 0], ["O", "8j", 0.3031, 0.3031, 0.3312]], "relaxed_in": "r²SCAN+U (U = 2.4 eV on Ni)", "before_relaxation": {"source": "a guess, made by putting other elements into another crystal's structure, and relaxing or resizing it with learned potentials", "space_group": "P4_2/mnm", "cell": {"a": 4.489, "c": 9.293}, "sites": [["Ni", "2a", 0, 0, 0], ["Ir", "4e", 0, 0, 0.3322], ["O", "4f", 0.3089, 0.3089, 0], ["O", "8j", 0.3052, 0.3052, 0.3331]]}}, "notes_on_the_results": {"notes": ["Through its 6 O, Ni shares edges with 2 Ir, and corners with 8 Ir. Through its 6 O, Ir shares edges with 1 Ni and 1 Ir, and corners with 4 Ni and 4 Ir (Ir–O–Ir 130°).", "Learned potentials relaxed some other structures of this formula and put them higher, and DFT didn't calculate them. The nearest is in space group P321, and is estimated to lie about 75 meV per atom higher.", "The relaxed crystal is itself among the listed phases, one built by analogy with a form of NiSb₂O₆.", "Occupations of the d shells' natural orbitals, out of 1 for each spin, with U = 2.4 eV on Ni: Ni, majority 1.00, 0.99 × 3, 0.94 and minority 0.99, 0.98, 0.97, 0.19, 0.16.", "The electrons with a U may settle in several states, and this is the lowest that a search found in this cell.", "It has no gap, as the valence and conduction bands overlap, by at least 0.34 eV.", "With spin–orbit coupling it has no gap, as the valence and conduction bands, of both spins together, overlap by at least 0.10 eV. Without it there is none, as they overlap by at least 0.28 eV. The two overlaps come from different k-points, so a change in them needn't all be the coupling's.", "The crystal comes out as a metal with its U, which suits insulators: a U favours moments, and an order of charges or orbitals that would open a gap can be missed."]}, "run_times": {"relaxation_and_ground_state": ["The learned potential PET-OMat, first guess at the structure, which DFT may not use (18 atoms): 13 s on 4 vCPUs (AMD EPYC).", "Our DFT code, r²SCAN+U single point, 20 runs (18 atoms): from 13 s (32 k-points, spin-polarised, light settings) to 58 s (144 k-points, spin-polarised, light settings) on 4 vCPUs (AMD EPYC), summing to 10 min.", "Our DFT code, r²SCAN+U single point, 13 runs (spin-polarised): from 16 s (36 atoms, 72 k-points, light settings) to 2.0 min (36 atoms, 256 k-points) on 16 vCPUs (AMD EPYC), summing to 7.8 min.", "Our DFT code, r²SCAN+U search for the lowest filling of the orbitals, 2 runs (18 atoms, 16 k-points, spin-polarised, light settings): 17 to 38 s each on 4 vCPUs (AMD EPYC).", "Our DFT code, r²SCAN+U relaxation, 7 runs (spin-polarised): from 18 s (18 atoms, 196 k-points, 6 steps) to 3.6 min (36 atoms, 256 k-points, 5 steps) on 16 vCPUs (AMD EPYC), summing to 8.7 min.", "Our DFT code, r²SCAN+U single point with band energies, 3 runs (18 atoms, 512 k-points, spin-polarised): from 32 s (bands at 17 k-points) to 91 s (bands at 380 k-points) on 16 vCPUs, summing to 2.8 min.", "Our DFT code, r²SCAN+U single point with density of states (18 atoms, 128 k-points, 1,024-point k-mesh for the density of states, spin-polarised): 29 s on 16 vCPUs (AMD EPYC).", "Our DFT code, r²SCAN+U+SOC single point with density of states (18 atoms, 128 k-points, 1,024-point k-mesh for the density of states): 75 s on 16 vCPUs (AMD EPYC).", "Our DFT code, r²SCAN+U+SOC single point with band energies (18 atoms, 128 k-points, bands at 21 k-points): 37 s on 16 vCPUs (AMD EPYC).", "Together these used 6.5 vCPU-hours."]}}